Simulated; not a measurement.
{"material": "bilayer NbCoTe₄", "family": "van der Waals bilayers", "design": {"layer": "NbCoTe4"}, "joint": "bilayer NbCoTe₄", "method": "Two layers in vacuum, at 0 K, with their atoms and lattice relaxed in r²SCAN+rVV10 (PAW, 500 eV, and 700 eV for the lattice). They are also pressed up to 1.2 Å closer and relaxed again, and the lower minimum is kept. Stiffnesses are those between the layers' centres of mass, with each plane of atoms free to move as a whole, and that for shear is the mean of two directions. The parted layers keep the joint's lattice. Where a crystal has two unlike gaps that alternate, only one is calculated. Band gaps are found on a k-mesh, where any spin–orbit shift is r²SCAN's, and any shift to HSE06 is interpolated from a mesh that may be coarser. Energies and forces have no spin–orbit coupling or dipole correction. No other stacking, magnetic order or charge-density wave is sought.", "check_against_measurements": {"summary": "Against the shear modes of few-layer graphene, hBN and 18 stacks of chalcogenides, measured by Raman scattering or pump and probe, the mean shear stiffness was 38% off in a change between two of them, and it met the check's bar only without Bi₂Te₃ (Zhao et al., 2014), which had been set aside beforehand. It was too low in every case, and by 26 to 62% in the tellurides, among them MnBi₂Te₄ (Bartram et al., 2022), the only magnet or ternary, and one crystal's softer direction was threefold off (Froehlicher et al., 2017). Against breathing modes the normal stiffness was too low in 17 of 20 crystals, and most of its error is from Bi₂Te₃ and MnBi₂Te₄, whose measurements others contradict. The gap was 0.15 Å wider on average than 26 bulk crystals' (Crystallography Open Database), or 0.08 Å without the four whose outermost atoms are pnictogens. The work of separation missed its bar, and at 0.19 J/m² off in a change did no better than predicting none.", "properties": {"shear stiffness": {"bar": "met", "least_change_taken_as_resolved": "40%"}, "normal stiffness": {"bar": "missed, with an error in a change of 76% on all 20 crystals, against a bar of 28%, and 104% for predicting no change", "least_change_taken_as_resolved": "80%"}, "gap between the layers": {"bar": "missed, with an error in a change of 0.33 Å, against a bar of 0.15, and 0.64 for predicting no change", "least_change_taken_as_resolved": "0.35 Å"}}, "failed": {"work of separation": "an error in a change of 0.19 J/m², against a bar of 0.10 and 0.19 for predicting no change"}}, "start": "The layers began as they lie in a library's structure of the crystal, which a learned potential had relaxed. The library doesn't list that structure as measured. Their gap began at 2.94 Å. Once relaxed, they were pressed 1.2 Å closer and relaxed again, which led to the same energy, within 0.002 J/m².", "spins": "The spins began parallel. The cell's moment is 0.00 μB.", "k_mesh": [15, 5], "values": {"normal_stiffness_GPa_per_nm": 55.5, "breathing_mode_per_cm": 25.4, "breathing_mode_share_of_rigid_motion": 1.0, "shear_stiffness_GPa_per_nm": 20.0, "shear_modes_per_cm": [14.4, 16.0], "gap_between_outermost_nuclei_angstrom": 2.917, "nearest_atoms": "Te–Te", "nearest_distance_angstrom": 3.81, "work_of_separation_J_per_m2": 0.359, "rigid_pull_angstrom_and_J_per_m2": [[-0.359, 0.0518], [-0.179, 0.0109], [0.001, 0.0], [0.181, 0.0081], [0.361, 0.0278], [0.541, 0.0535], [0.721, 0.0819], [0.901, 0.1105], [1.081, 0.1379]], "one_layer_as_it_lies_in_the_joint": {"method": "HSE06 without spin–orbit coupling; so small a gap may close between the mesh's points", "band_gap_eV": 0.07}, "bilayer": {"method": "r²SCAN+rVV10, as HSE06 gave no result, without spin–orbit coupling", "band_gap_eV": 0}}, "structure_before_relaxing": {"lattice_angstrom": [[3.7199, 0.0, 0.0], [0.0, 12.4694, 0.0], [0.0, 0.0, 25.92]], "symbols": ["Nb", "Te", "Co", "Te", "Te", "Te", "Te", "Te", "Nb", "Co", "Te", "Te", "Nb", "Te", "Co", "Te", "Te", "Te", "Te", "Te", "Nb", "Co", "Te", "Te"], "positions_angstrom": [[0.0, 11.758, 9.589], [0.0, 9.933, 7.641], [1.86, 9.383, 9.422], [1.86, 10.999, 11.49], [0.0, 1.844, 11.032], [1.86, 0.836, 8.058], [0.0, 8.175, 10.722], [1.86, 6.997, 8.326], [1.86, 3.387, 9.478], [0.0, 5.791, 9.628], [0.0, 4.163, 7.581], [1.86, 5.237, 11.399], [1.86, 0.712, 16.437], [0.0, 1.471, 18.339], [0.0, 3.087, 16.271], [0.0, 11.634, 14.906], [1.86, 2.536, 14.49], [1.86, 10.626, 17.881], [1.86, 4.295, 17.57], [0.0, 5.472, 15.174], [0.0, 9.082, 16.327], [1.86, 6.678, 16.476], [1.86, 8.307, 14.43], [0.0, 7.232, 18.248]], "layer": [0, 0, 0, 0, 0, 0, 0, 0, 0, 0, 0, 0, 1, 1, 1, 1, 1, 1, 1, 1, 1, 1, 1, 1]}, "structure": {"lattice_angstrom": [[3.6657, 0.0, 0.0], [0.0, 12.4062, 0.0], [0.0, 0.0, 25.92]], "symbols": ["Nb", "Te", "Co", "Te", "Te", "Te", "Te", "Te", "Nb", "Co", "Te", "Te", "Nb", "Te", "Co", "Te", "Te", "Te", "Te", "Te", "Nb", "Co", "Te", "Te"], "positions_angstrom": [[0.0, 11.683, 9.575], [0.0, 9.759, 7.743], [1.833, 9.166, 9.491], [1.833, 10.844, 11.451], [0.0, 1.718, 11.187], [1.833, 0.715, 7.971], [0.0, 7.983, 10.799], [1.833, 6.862, 8.325], [1.833, 3.165, 9.592], [0.0, 5.681, 9.637], [0.0, 3.983, 7.7], [1.833, 5.108, 11.397], [1.833, 0.724, 16.333], [0.0, 1.559, 18.218], [0.0, 3.24, 16.255], [0.0, 11.725, 14.712], [1.833, 2.643, 14.507], [1.833, 10.654, 17.891], [1.833, 4.438, 17.548], [0.0, 5.522, 15.053], [0.0, 9.256, 16.24], [1.833, 6.722, 16.345], [1.833, 8.386, 14.368], [0.0, 7.337, 18.081]], "layer": [0, 0, 0, 0, 0, 0, 0, 0, 0, 0, 0, 0, 1, 1, 1, 1, 1, 1, 1, 1, 1, 1, 1, 1]}, "run_times": ["r²SCAN+rVV10 relaxation of the lattice in the DFT code, 2 runs (24 atoms): 1,960 to 3,958 s each on 16 vCPUs (AMD EPYC).", "r²SCAN+rVV10 relaxation, 3 runs (12 to 24 atoms): 348 to 787 s each on 16 vCPUs (Intel Xeon).", "r²SCAN+rVV10 single points, 78 runs (24 atoms): 130 to 570 s each on 16 vCPUs (AMD EPYC, Intel Xeon).", "r²SCAN+rVV10 band edges, 4 runs (12 to 24 atoms): 89 to 1,069 s each on 16 vCPUs (AMD EPYC, Intel Xeon).", "HSE06 band edges (12 atoms): 3,585 s on 16 vCPUs (AMD EPYC).", "a step, with no result as it passed its time limit: 28,804 s on 16 vCPUs (AMD EPYC)."]}